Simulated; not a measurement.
{"formula": "Na3ScTi2Se6", "space_group": "C2/m", "property": "relaxed structure and formation energy", "method": {"name": "r²SCAN", "program": "dft", "known_error": "On compounds other than oxides and halides in our tests, it missed measured formation enthalpies by 0.06 eV per atom and volumes by 1.6% on average. Its competing phases and elements may have used any of our builds. Put on one zero, their energies agreed within 0.13 meV per atom in nine of ten, but about one magnetic run in fifty ended in another state."}, "notes": ["A learned potential took the relaxation's first steps, and DFT finished it. No distortion of lower symmetry was looked for, except any that an order of spins or orbitals brings, so the crystal may be unstable against one.", "The hull is built from a list of measured and predicted phases of these elements, in the same method. Most of those were relaxed by a learned potential and then loosely by DFT, which in a few left the potential's cell as it was.", "In our tests the cohesive energies of 22 transition metals missed by 0.4 eV per atom on average, and a compound carries its elements' errors in proportion.", "A label such as Na1 counts that element's sites, in the structure's order.", "Our list of phases has no other structure of this formula, so none was compared.", "Its gap is called direct or indirect in the zone of the magnetic cell, which is twice as large as the crystal's primitive cell and folds its bands.", "r²SCAN can choose the wrong magnetic order, or give one to a crystal that really has none."], "caution": "Some of these results are doubtful; see the notes after them.", "structure": {"cell": {"a": 6.654, "b": 11.537, "c": 7.243, "beta": 108.14}, "sites": [["Na", "2a", 0, 0, 0], ["Na", "4g", 0, 0.3351, 0], ["Sc", "2d", 0, 0.5, 0.5], ["Ti", "4h", 0, 0.1697, 0.5], ["Se", "4i", 0.2297, 0, 0.7134], ["Se", "8j", 0.2403, 0.3301, 0.7167]], "relaxed_in": "r²SCAN", "before_relaxation": {"source": "a calculated one from the Alexandria database", "space_group": "C2/m", "cell": {"a": 6.608, "b": 11.461, "c": 7.352, "beta": 107.51}, "sites": [["Na", "2a", 0, 0, 0], ["Na", "4g", 0, 0.336, 0], ["Sc", "2d", 0, 0.5, 0.5], ["Ti", "4h", 0, 0.1682, 0.5], ["Se", "4i", 0.2299, 0, 0.7137], ["Se", "8j", 0.2423, 0.3296, 0.7153]]}}, "values": {"formation_energy_eV_per_atom": -1.535, "energy_above_hull_meV_per_atom": 10, "cohesive_energy_eV_per_atom": 4.18, "band_gap_eV": 0.37, "gap_is_direct": false, "least_direct_gap_eV": 0.39, "density_g_per_cm3": 4.3, "volume_Å3_per_atom": 22.02, "magnetic_order": "antiferromagnetic", "kind_of_order_is_decided_in_this_method": true, "net_moment_μB_per_formula_unit": 0.0, "dimensions_of_bonding": 3, "is_polar": false, "nearest_neighbours_Å": {"Ti–Se": 2.62, "Sc–Se": 2.7, "Na–Se": 2.94}, "neighbours": {"Na1": "6 Se (2 at 2.94 and 4 at 2.97 Å) [NaSe₆ octahedron, angles 80 to 100°]", "Na2": "6 Se (2 at 2.94 and 4 at 2.97 Å) [NaSe₆ octahedron, angles 80 to 100°]", "Sc": "6 Se (4 at 2.70 and 2 at 2.71 Å) [ScSe₆ octahedron, angles 87 to 93°]", "Ti": "6 Se (2 at 2.62, 2 at 2.66 and 2 at 2.67 Å) [TiSe₆ octahedron, angles 85 to 92°]", "Se1": "2 Ti at 2.66 Å, 1 Sc at 2.71 Å and 3 Na (1 at 2.94 and 2 at 2.97 Å)", "Se2": "2 Ti at 2.62 and 2.67 Å, 1 Sc at 2.70 Å and 3 Na (1 at 2.94 and 2 at 2.97 Å)"}, "shortest_distances_of_other_pairs_Å": {"Na–Na": 3.8, "Ti–Ti": 3.81, "Sc–Ti": 3.81}, "lowest_mixture_of_other_formulas": [{"formula": "NaTiSe2", "space_group": "R-3m", "share_of_atoms": 0.667, "formation_energy_eV_per_atom": -1.397, "structure_is_by_analogy": true}, {"formula": "NaScSe2", "space_group": "R-3m", "share_of_atoms": 0.333, "formation_energy_eV_per_atom": -1.843, "structure_is_by_analogy": true}], "energy_above_that_mixture_meV_per_atom": 10}, "notes_on_the_results": {"notes": ["Through its 6 Se, each Na shares edges with 6 Na, 2 Sc and 4 Ti, and corners with 2 Sc and 4 Ti. Through its 6 Se, Sc shares edges with 6 Na and 6 Ti, and corners with 6 Na. Through its 6 Se, Ti shares edges with 6 Na, 3 Sc and 3 Ti, and corners with 6 Na.", "The formation energy is relative to bcc Na, hcp Sc (ferromagnetic in r²SCAN, unlike the real metal; the moments lower that metal by about 40 meV per Sc atom), ω-Ti (lower in r²SCAN than its usual form) and trigonal Se.", "Without a U, the gap in r²SCAN of a compound with moments on an open d shell can be several times too narrow."]}, "run_times": {"relaxation_and_ground_state": ["The learned potential PET-MAD, first guess at the structure, which DFT may not use (12 atoms): 9 s on 4 vCPUs (AMD EPYC).", "r²SCAN single point, 2 runs (12 atoms): 29 s (180 k-points, light settings) and 45 s (36 k-points, spin-polarised) on 4 vCPUs (Intel Xeon).", "r²SCAN single point, 19 runs (spin-polarised): from 23 s (12 atoms, 192 k-points, light settings) to 5.3 min (24 atoms, 256 k-points) on 16 vCPUs, summing to 31 min.", "r²SCAN relaxation, 4 runs (spin-polarised): from 55 s (24 atoms, 40 k-points, 6 steps) to 2.4 min (24 atoms, 48 k-points, 5 steps) on 16 vCPUs (Intel Xeon), summing to 5.6 min.", "r²SCAN single point with band energies, 3 runs (24 atoms, 256 k-points, spin-polarised): from 3.0 min (bands at 10 k-points) to 4.9 min (bands at 26 k-points) on 16 vCPUs (Intel Xeon), summing to 11 min.", "Together these used 13 vCPU-hours."]}}